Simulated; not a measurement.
{"formula": "Fr2PaBr6", "space_group": "Fm-3m", "property": "orbital make-up of the electronic states", "method": {"name": "r²SCAN+rVV10, with Löwdin's projections of the states", "program": "our DFT code", "known_error": "In our tests on 61 crystals, our DFT code and VASP agreed within 0.05 eV on a centre and 1 point on a share nine times in ten, but another choice of orbitals often changes a share by 10 to 60% of itself, and typically moves a centre by 0.1 eV, or by 0.3 for an early metal's d and 0.7 for a metal's p."}, "notes": ["Our DFT code projects the states on free atoms' orbitals, made orthogonal by Löwdin's method, and our own script averages over energy, so counts and shares are approximate.", "A shell's centre is the mean energy of the middle 80% of its filled states, over all its element's atoms, and its marks are the means around their 10% and 90% points. Its count includes its share of the bonds, so a formally empty shell has one too.", "Energies are from the valence-band top, and states are counted down to −12 eV, or −17 for Pa 6d and Br 4p. A shell may have gaps between its marks, so its centre is a mean and needn't be a level. Weight in a distant band can pull a mark far out, and the centre too.", "In reality the 5f states of Pa are much changed by spin–orbit coupling and by correlation, which are left out, so their figures are only a rough guide.", "The shares of the highest filled and the lowest empty state are means over any states that are degenerate with them. Those within 0.3 eV can differ, since a flatter band nearby can outweigh that state.", "The rest of the states lies in shells that aren't named, such as most elements' outer s, or in no orbital, as between the atoms. Most metals' empty p shells aren't projected on, so their neighbours' counts and shares take in part of that weight.", "The d shell of Pa is wide enough to take in part of the neighbours' states, so its weight in the filled states can be too high.", "These states are calculated without spin–orbit coupling, which would split Br 4p.", "The remaining notes are on the crystal's structure and ground state.", "Nearly all the compounds of Fr from which the hull is built are copies of like elements' compounds, so a missing competing phase is likelier than usual.", "Few compounds of Pa have been made, so a missing competing phase is likelier than usual.", "A partly filled 5f shell has several states in r²SCAN, and a calculation can end in one that is up to 0.1 eV per atom above the lowest, with another gap and another ranking of the magnetic orders.", "r²SCAN puts the filled 5f levels of protactinium too high and the empty ones too low, so the real gap may be much wider than r²SCAN's, as it was by 1.5 to 2 eV in our tests of three dioxides.", "With spin–orbit coupling a gap in r²SCAN+rVV10 is usually too narrow, so it needn't be nearer the real one than the gap without.", "r²SCAN+rVV10 can choose the wrong magnetic order, or give one to a crystal that really has none."], "caution": "The crystal's structure or ground state is in some doubt; see the notes after the results.", "values": {"filled_shells": {"Pa 6d": {"electrons_per_atom": 2.3, "centre_eV": null, "lower_mark_eV": null, "upper_mark_eV": -3.6}, "Pa 5f": {"electrons_per_atom": 1.9, "centre_eV": -1.34, "lower_mark_eV": -3.4, "upper_mark_eV": 0.0}, "Br 4p": {"electrons_per_atom": 5.4, "centre_eV": -3.43, "lower_mark_eV": -4.5, "upper_mark_eV": -2.7}}, "shares_within_0.3_eV_of_the_valence_band_top_percent": {"Pa 5f": 100}, "shares_within_0.3_eV_of_the_conduction_band_bottom_percent": {"Pa 5f": 86, "Br 4p": 11, "the rest": 3}, "shares_of_the_highest_filled_state_percent": {"Pa 5f": 100}, "shares_of_the_lowest_empty_state_percent": {"Pa 5f": 89, "Br 4p": 8, "the rest": 3}, "other_spins_edge_below_the_valence_band_top_eV": 2.41, "other_spins_edge_above_the_conduction_band_bottom_eV": 0.49, "top_and_bottom_have_opposite_spins": false}, "structure": {"cell": {"a": 11.131}, "sites": [["Fr", "8c", 0.25, 0.25, 0.25], ["Pa", "4a", 0, 0, 0], ["Br", "24e", 0.2513, 0, 0]], "relaxed_in": "r²SCAN+rVV10", "starting_structure": "a guess, made by putting other elements into another crystal's structure, with its cell estimated from like compounds, by learned potentials and a fit to DFT's volumes"}, "ground_state": {"method": "r²SCAN+rVV10", "program": "our DFT code", "energy_above_hull_meV_per_atom": 0, "magnetic_order": "ferromagnetic", "kind_of_order_is_decided_in_this_method": false}, "notes_on_the_results": {"notes": ["Part of Pa 6d lies far down, among the s bands, which pull its lower mark down to −15.7 eV, and can pull its centre too, which comes out at −5.85 eV, so neither is given as a value.", "The remaining notes are on the crystal's structure and ground state.", "The ground state's moments on protactinium are the spins alone, without the orbital moments that spin–orbit coupling brings. The real moments on protactinium, and their order, may be quite different, or they may vanish.", "The magnetic order is undecided, since the lowest states are too close to rank with confidence. The spins lie 7.9 Å or more apart and hardly couple, so they would be paramagnetic at all but the lowest temperatures.", "The gap depends on the order: in r²SCAN+rVV10 and on the same k-points, another state, with opposed spins and no net moment, has a gap that is 0.05 eV wider."]}, "run_times": {"this_property": ["Our DFT code, r²SCAN+rVV10 single point with density of states (9 atoms, 4×4×4 k-mesh, 9×9×9 k-mesh for the density of states, spin-polarised): 42 s on 16 vCPUs (Intel Xeon)."]}}